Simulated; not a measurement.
{"formula": "Y6AmO12", "space_group": "R-3", "property": "electric field gradients and quadrupole couplings", "method": {"name": "r²SCAN", "program": "dft", "known_error": "In our tests on 74 crystals, none a known magnet or with a U, 83 quadrupole couplings lay typically 10% from the measured ones, but small ones can be far off, and in four salts with nearly degenerate d orbitals Fe's Mössbauer splittings were mostly 1.6 to 3 times too large."}, "notes": ["The gradients are for atoms at rest. Vzz is the tensor's principal value of largest size. A coupling is the size of eQVzz/h, for the isotope's tabulated quadrupole moment Q (Stone, IAEA, INDC(NDS)-0833, 2021). A site's number counts its element's sites in the structure's order.", "Spin–orbit coupling is left out, which can move the gradients at and beside Am. In our tests it moved some heavy elements' by next to nothing, and Bi's in Bi₂Se₃ by over half.", "The gradients are those of the magnetic state, whose order, uneven filling of the orbitals or slight distortion can give a site a gradient or an asymmetry that the structure's symmetry forbids. Where it makes a site's atoms differ, the largest is given. An NQR line leaves out the hyperfine field of that order, which would split it.", "The remaining notes are on the crystal's structure and ground state.", "Nearly all the compounds of Am from which the hull is built are copies of like elements' compounds, so a missing competing phase is likelier than usual.", "A partly filled 5f shell has several states in r²SCAN, and a calculation can end in one that is up to 0.1 eV per atom above the lowest, with another gap and another ranking of the magnetic orders. In our tests against measurement, r²SCAN bound trivalent americium too weakly, by about 0.8 eV for each Am atom, and tetravalent by 0.4. So it can make americium divalent where it really isn't.", "r²SCAN puts the filled 5f levels of americium too high and the empty ones too low, so the real gap may be much wider than r²SCAN's, as it was by 1.5 to 2 eV in our tests of three dioxides.", "r²SCAN can choose the wrong magnetic order, or give one to a crystal that really has none."], "caution": "The crystal's structure or ground state is in some doubt; see the notes after the results.", "structure": {"cell": {"a": 9.89, "c": 9.399}, "sites": [["Y", "18f", 0.0393, 0.2523, 0.642], ["Am", "3a", 0, 0, 0], ["O", "18f", 0.0312, 0.2219, 0.3992], ["O", "18f", 0.0398, 0.1968, 0.8875]], "relaxed_in": "r²SCAN", "starting_structure": "a guess, made by putting other elements into another crystal's structure, with its cell estimated from like compounds, by learned potentials and a fit to DFT's volumes"}, "values": {"sites": {"Y": {"Vzz_1e21_V_per_m2": -11.2, "asymmetry": 0.37}, "Am": {"Vzz_1e21_V_per_m2": null}, "O1": {"Vzz_1e21_V_per_m2": 2.32, "asymmetry": 0.71, "Vzz_axis": "at 85° to its shortest bond (to Y)", "isotope": "17O", "quadrupole_coupling_size_MHz": 1.44, "highest_NQR_line_MHz": 0.399}, "O2": {"Vzz_1e21_V_per_m2": 4.23, "asymmetry": 0.57, "Vzz_axis": "towards a neighbouring Am", "isotope": "17O", "quadrupole_coupling_size_MHz": 2.62, "highest_NQR_line_MHz": 0.745}}}, "ground_state": {"method": "r²SCAN", "program": "dft", "energy_above_hull_meV_per_atom": 0, "magnetic_order": "ferromagnetic", "kind_of_order_is_decided_in_this_method": false}, "notes_on_the_results": {"notes": ["In 10²¹ V/m², Vzz comes out as +23.7 (asymmetry 0.00) at Am. That isn't given as a value, since the f shell may be partly filled, and this calculation can't be relied on for which of its orbitals are filled.", "By Löwdin's projections, O1's p orbital along the axis of Vzz holds 1.65 electrons, and the two across it 1.68 each on average; O2's p orbital along the axis of Vzz holds 1.51 electrons, and the two across it 1.66 each on average. These counts move charge from anions to cations, so they compare only between sites with like neighbours, and to about 0.03 electron. In our tests an imbalance of under 0.2 electron followed the gradient poorly.", "The remaining notes are on the crystal's structure and ground state.", "The ground state's moments on americium are the spins alone, without the orbital moments that spin–orbit coupling brings. The real moments on americium, and their order, may be quite different, or they may vanish.", "The magnetic order is undecided, since the lowest states are too close to rank with confidence.", "The gap depends on the order: in r²SCAN and on the same k-points, another state, with opposed spins and no net moment, has a gap that is 0.13 eV wider."]}, "run_times": {"this_property": ["r²SCAN single point with electric field gradients (19 atoms, 160 k-points, spin-polarised): 31 s on 16 vCPUs (Intel Xeon).", "r²SCAN single point (19 atoms, 160 k-points, spin-polarised): 14 s on 16 vCPUs (AMD EPYC).", "Together these used 12 vCPU-minutes."]}}